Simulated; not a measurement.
{"property": "nucleation of a metal on a surface: a small cluster, flat against heaped", "metal": "Cu", "atoms": 4, "substrate": "bare monoclinic WO₃(001)", "series": ["Cu clusters on bare monoclinic WO₃(001), by the number of atoms", "Clusters of 4 atoms on bare monoclinic WO₃(001), by the metal", "Clusters of 4 Cu atoms, by the substrate"], "slab": "The slab was cut from the bulk crystal, with 4 layers of octahedra, of which the lowest 2 are held. Half of the outer W keep their upright O. Its back is bare and relaxed. Its cell has 128 atoms. The crystal's relaxed lattice is up to 2.5% from the measured one (Acta Cryst. B 25, 1420), and the slab's W planes lie 3 to 4% further apart than in that relaxed crystal. A metal can give electrons to this oxide's low empty band. Its energies would then depend more on the cell, the k-mesh and any self-trapping, which weren't tested here.", "method": "Plane-wave PAW DFT, with a dipole correction, a 2×2 k-mesh and 0.03 eV of Gaussian smearing, from which the energies are extrapolated to none. r²SCAN+rVV10 (cutoff 570 eV) chose the structures. PBEsol (510 eV) and rev-vdW-DF2 (510 eV) relaxed those again wherever they give a value, with no wider search. All are on r²SCAN+rVV10's lattice. HSE06+D3(BJ) (510 eV) gives single points on r²SCAN+rVV10's structures. In the DFT code each final energy had a search for lower electronic states with collinear spins, which doesn't try every magnetic order. There is no spin–orbit, zero-point or thermal term, and no vibrations were calculated. The free atom is in each method's lowest state, which needn't be the real atom's.", "search": "The learned potentials PET-MAD-S v1.6.0 and PET-OMat-S v1.0.0 (with D3) and a third one relaxed 522 random, grown and altered starts, some of them as deep as the lone adatom, and any that split or came within 4.3 Å of its periodic image was dropped. r²SCAN+rVV10 at 450 eV on a 1×1 k-mesh shifted off Γ began to relax 22 of their low structures, and went on with 11, of which 3 had the full settings. A potential also chose some of the relaxations' steps, but every structure here ends on DFT's own forces (at most 0.06 eV/Å, or 0.08 in the other relaxed methods).", "definitions": "A cluster is heaped if an atom sits on top of others, or stands over 1.2 Å above one and clearly further from the slab, so an upright one counts. Any other is called flat, and can be tilted, puckered or even three-dimensional. Either may be a saddle. One under which a bond of the slab has parted counts apart, as reacted. Reactions, alloying and defects weren't searched for. But for their difference, the energies are of the lower of flat and heaped, and a positive binding is a gain.", "known_errors": "This method missed our own marks against measurements. In r²SCAN+rVV10, dimers' binding on metals had a median error of 47% (0.09 eV; always guessing the measured median gives 34%), too strong in 6 of 14, with the right sign in 10 of 11 changes over 0.1 eV. Lone atoms' binding, nearly all on metals, had a median error of 26% (0.53 eV; always guessing the measured median gives 15%), too strong in 21 of 26, with the right sign in 48 of 62 changes over 0.1 eV. Whether the flat cluster of six is the lower gave the observed wetting in 50 of 59 pairs, and wrongly said 'wets' in 9 and 'does not wet' in 0, while guessing that metals alone are wetted gets 50. No nitride, silica or passivated face was among these. A search of twice the effort from another seed, on 25 random pairs of this sort, ended over 0.1 eV lower for 8 of 129 structures and as much higher for 1 (by at most 1.2 eV, or 11% of that one's binding against free atoms). It found 6 forms that the first hadn't, and missed 3. With a denser mesh (and a metal one layer thicker) or a wider sheet, the binding per atom of 12 clusters of four against free atoms moved by at most 0.09 eV (2%). Heaped less flat moved by at most 0.11 eV (10% of its mean size), but for one case whose new search missed the lowest heap, by 2.0 eV.", "doubts": ["Some of these results are doubtful; see the notes after them."], "note": "Its flat form's atoms differ in height by 0.8 Å, so that form isn't a level layer.", "energies_eV": {"heaped less flat, for the whole cluster (positive if flat is lower)": {"r²SCAN+rVV10": 0.03, "PBEsol": 0.06, "rev-vdW-DF2": 0.0, "HSE06+D3(BJ)": -0.2}, "binding per atom, against lone adatoms": {"r²SCAN+rVV10": -0.34, "PBEsol": -0.41, "rev-vdW-DF2": -0.39, "HSE06+D3(BJ)": -0.15}, "binding of the last atom, against a lone adatom": {"r²SCAN+rVV10": -0.29, "PBEsol": -0.31, "rev-vdW-DF2": -0.4}, "energy per atom over the bulk metal": {"r²SCAN+rVV10": 0.98, "PBEsol": 0.95, "rev-vdW-DF2": 0.85}, "binding per atom, against free atoms": {"r²SCAN+rVV10": 3.16, "PBEsol": 3.13, "rev-vdW-DF2": 2.75, "HSE06+D3(BJ)": 2.52}, "binding against two clusters, of 2 and 2 atoms": {"r²SCAN+rVV10": 0.17, "PBEsol": 0.07, "rev-vdW-DF2": 0.27, "HSE06+D3(BJ)": 0.86}}, "agreement_on_the_sign": {"heaped less flat, for the whole cluster (positive if flat is lower)": "the methods disagree", "binding per atom, against lone adatoms": "all 4 methods agree"}, "structures_in_r²SCAN+rVV10": {"surface_cell_ang": [[10.42, 0.0], [-0.04, 10.42]], "flat": {"shape": "planar", "raised_atoms": 0, "distances_between_neighbours_ang": [2.29, 2.31, 2.31, 2.32, 2.58], "each_atom's_nearest_in_the_slab_ang": ["O 1.85", "O 1.90", "O 1.84", "O 2.04, O 2.12"], "heights_over_the_clean_slab's_highest_atom_but_H_ang": [0.95, 0.29, 0.68, 0.13], "largest_move_of_a_slab_atom_but_H_ang": 0.46, "bader_charge_e": 1.59, "atoms'_Hirshfeld_moments_muB": [0.0, 0.0, 0.0, 0.0], "moment_of_the_cell_muB": 0.2, "work_function_eV": 4.51, "binding_within_the_cluster_lifted_off_and_frozen_eV": 6.35, "binding_of_that_frozen_cluster_to_the_slab_eV": 6.27, "distance_to_its_periodic_image_ang": 8.2, "atoms_from_its_middle_ang": ["Cu -1.20 -1.32 0.44", "Cu -0.96 0.88 -0.22", "Cu 1.25 1.33 0.16", "Cu 0.91 -0.89 -0.38"], "nearest_slab_atoms_ang": ["O 2.30 2.65 -0.58", "O -2.53 -2.23 -0.48", "O -2.21 2.22 -0.71", "O 1.18 -1.17 -2.39", "O 2.42 -2.38 -0.49", "O -1.38 -0.77 -2.43", "O -0.99 1.74 -3.01", "W 2.74 -2.40 -2.21", "W 0.10 0.23 -3.06", "O 1.58 1.36 -2.87", "W -2.51 -2.31 -2.25", "W 2.66 2.86 -2.30", "W -2.47 2.81 -2.35"]}, "heaped": {"shape": "three-dimensional", "raised_atoms": 1, "distances_between_neighbours_ang": [2.3, 2.32, 2.35, 2.4, 2.41, 2.54], "each_atom's_nearest_in_the_slab_ang": ["O 1.84", "O 3.86", "O 1.98, O 2.06", "O 1.98, O 2.07"], "heights_over_the_clean_slab's_highest_atom_but_H_ang": [0.55, 1.99, 0.09, 0.01], "largest_move_of_a_slab_atom_but_H_ang": 0.58, "bader_charge_e": 1.56, "atoms'_Hirshfeld_moments_muB": [0.0, 0.0, 0.0, 0.0], "moment_of_the_cell_muB": -0.1, "work_function_eV": 4.12, "binding_within_the_cluster_lifted_off_and_frozen_eV": 6.05, "binding_of_that_frozen_cluster_to_the_slab_eV": 6.54, "distance_to_its_periodic_image_ang": 8.1, "atoms_from_its_middle_ang": ["Cu 0.81 1.19 -0.11", "Cu -0.22 -0.30 1.33", "Cu 0.75 -1.16 -0.57", "Cu -1.34 0.27 -0.65"], "nearest_slab_atoms_ang": ["O 1.95 2.46 -0.83", "O -2.45 1.88 -0.94", "O 0.95 -1.35 -2.53", "O 2.21 -2.62 -0.68", "O -1.58 -0.87 -2.36", "O -1.23 1.53 -3.24", "W -0.10 0.05 -3.25", "W 2.53 -2.61 -2.40", "O 1.34 1.18 -3.13", "O -2.91 -2.43 -0.63", "W 2.43 2.70 -2.51", "W -2.69 2.60 -2.53"]}}, "states_in_HSE06+D3(BJ)": {"flat": {"moment_of_the_cell_muB": 0.1, "work_function_eV": 4.41}, "heaped": {"moment_of_the_cell_muB": 0.0, "work_function_eV": 4.0}, "clean slab": {"band_edges_from_the_vacuum_on_a_2x2_mesh_through_Gamma_eV": [-9.0, -6.79]}, "D3's_part_of_heaped_less_flat_which_can_jump_with_coordination_eV": -0.13}, "lone_adatom": {"binding_against_the_free_atom_eV": {"r²SCAN+rVV10": 3.5, "PBEsol": 3.54, "rev-vdW-DF2": 3.14, "HSE06+D3(BJ)": 2.67}, "in_r²SCAN+rVV10": {"each_atom's_nearest_in_the_slab_ang": ["O 1.84, O 1.88"], "heights_over_the_clean_slab's_highest_atom_but_H_ang": [0.0], "largest_move_of_a_slab_atom_but_H_ang": 0.69, "bader_charge_e": 0.8, "atoms'_Hirshfeld_moments_muB": [0.0], "moment_of_the_cell_muB": -0.2, "work_function_eV": 5.9}}, "free_atom's_unpaired_electrons": {"r²SCAN+rVV10": 1.0, "PBEsol": 1.0, "rev-vdW-DF2": 1.0, "HSE06+D3(BJ)": 1.0}, "bulk_metal_cohesive_energy_eV": {"r²SCAN+rVV10": 4.14, "PBEsol": 4.08, "rev-vdW-DF2": 3.6}, "clean_slab_in_r²SCAN+rVV10": {"band_edges_from_the_vacuum_on_a_2x2_mesh_through_Gamma_eV": [-8.25, -6.91]}, "other_runs": "Those of the lone adatom, the clean slab and the other references are in this pair's record of two atoms, and each smaller cluster's in its own.", "notes_on_the_results": {"doubts": ["The program questioned the state or energy of the lone adatom in HSE06+D3(BJ) (dispersion_reference_change, excitonic_instability), the flat cluster in HSE06+D3(BJ) (dispersion_reference_change, excitonic_instability), the heaped cluster in HSE06+D3(BJ) (dispersion_reference_change, excitonic_instability) and the clean slab in HSE06+D3(BJ) (dispersion_reference_change)."]}, "run_times": ["relaxations with a learned potential, and not DFT, 5 runs (132 atoms): 2 to 24 s each on one shared H100.", "search for a cluster's structures on the learned potential PET-MAD-S v1.6.0 (132 atoms): 1,638 s on 8 vCPUs (AMD EPYC).", "search for a cluster's structures on the learned potential PET-OMat-S v1.0.0 (132 atoms): 1,479 s on 8 vCPUs (AMD EPYC).", "r²SCAN+rVV10 points of a first look at a cluster, in the DFT code, 9 runs (132 atoms): 208 to 774 s each on 8 vCPUs (AMD EPYC, AMD EPYC 9755, Intel Xeon).", "r²SCAN+rVV10 points of a first look at a cluster (first steps chosen on PET-OMat-S v1.0.0, corrected to them), in the DFT code, 7 runs (132 atoms): 214 to 504 s each on 8 vCPUs (AMD EPYC, AMD EPYC 9755, Intel Xeon).", "r²SCAN+rVV10 points of a first look at a cluster (first steps chosen on PET-MAD-S v1.6.0, corrected to them), in the DFT code, 6 runs (132 atoms): 290 to 429 s each on 8 vCPUs (AMD EPYC 9755, Intel Xeon).", "r²SCAN+rVV10 points that relax a cluster (first steps chosen on PET-OMat-S v1.0.0, corrected to them), in the DFT code, 3 runs (132 atoms): 562 to 3,315 s each on 8 vCPUs (AMD EPYC 9755, Intel Xeon).", "r²SCAN+rVV10 points that relax a cluster (first steps chosen on PET-MAD-S v1.6.0, corrected to them), in the DFT code, 4 runs (132 atoms): 314 to 1,386 s each on 8 vCPUs (AMD EPYC 9755, Intel Xeon).", "r²SCAN+rVV10 points that relax a cluster, in the DFT code, 4 runs (132 atoms): 245 to 567 s each on 8 vCPUs (AMD EPYC 9755, Intel Xeon).", "r²SCAN+rVV10 points that relax a cluster, with the search for lower states (first steps chosen on PET-MAD-S v1.6.0, corrected to them), in the DFT code, 2 runs (132 atoms): 3,087 to 4,073 s each on 16 vCPUs (AMD EPYC 9755, Intel Xeon).", "r²SCAN+rVV10 points that relax a cluster, with the search for lower states, in the DFT code (132 atoms): 4,259 s on 16 vCPUs (Intel Xeon).", "search for a cluster's structures at the lone adatom's depth, on the learned potential PET-MAD-S v1.6.0 (132 atoms): 261 s on 16 vCPUs (AMD EPYC).", "search for a cluster's structures at the lone adatom's depth, on the learned potential PET-OMat-S v1.0.0 (132 atoms): 251 s on 16 vCPUs (AMD EPYC).", "PBEsol points that relax a cluster, with the search for lower states (first steps chosen on PET-MAD-S v1.6.0, corrected to them), in the DFT code, 2 runs (132 atoms): 987 to 999 s each on 16 vCPUs (AMD EPYC, Intel Xeon).", "rev-vdW-DF2 points that relax a cluster, with the search for lower states (first steps chosen on PET-MAD-S v1.6.0, corrected to them), in the DFT code, 2 runs (132 atoms): 939 to 1,642 s each on 16 vCPUs (Intel Xeon).", "HSE06+D3(BJ) single point of a cluster on its slab, with the search for lower states, in the DFT code, 2 runs (132 atoms): 131 to 162 s each on one H100.", "r²SCAN+rVV10 single points of a cluster lifted off its slab, with the search for lower states, in the DFT code, 2 runs (4 atoms): 292 to 425 s each on 8 vCPUs (Intel Xeon)."]}